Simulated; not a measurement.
{"material": "amorphous SiO₂/largely crystalline HfO₂ with an oxide layer of 75% Lu and 25% Be", "family": "dipole layers between amorphous silica and largely crystalline hafnia", "design": {"dopant": "Lu", "codopant": "Be", "share": 25}, "added_cations_1e14_per_cm2": {"Be": 1.81, "Lu": 5.44}, "method": "Learned potentials made this structure. NEP89 quenched the two films, and PET-MAD relaxed them, and then, with every mass set to 25 u, melted the middle of the stack at 5000 K, held it at 3200 K for 4.5 ps, cooled it to 1400 K in 9 ps and then to 100 K, and relaxed it. r²SCAN at 500 eV (PAW, Γ point, dipole correction) then relaxed it for up to 12 steps, towards 0.12 eV/Å. Atoms tagged 0 stayed where the potentials put them, and those tagged 2 moved as one body. The undoped stacks' and crystalline oxides' values were calculated beforehand in the DFT code, with the same PAW files. A threshold shift is the vacuum step of a blank, which is the same stack with a layer of HfO₂, less this stack's.", "check_against_measurements": "This method missed its check: for six elements, differences between mean shifts were 0.32 V off, where 0.25 was allowed and predicting no change gives 0.44. That supports a large change's direction, and not its size. The other quantities are unchecked. No measured shift was compared for Be. No measured shift was compared for Lu.", "limits": "There is no silicon channel, gate metal or fixed charge, and the layer was put at the interface by hand. The potentials have no explicit long-range electrostatics. PET-MAD's energies favour large dipoles more than r²SCAN's do, so it probably exaggerates differences between layers. The slab's free faces can set its gap. The melt's height is fixed by an assumed volume for each oxide, which the added thickness mostly repeats.", "note": "This is one small glass. Its step scatters from glass to glass by 0.6 to 1.2 V, depending on the layer, so only the mean of many is a prediction. A state's shares are as the DFT code divides it among the atoms, and another division would give other shares.", "zero_of_the_shifts": "The blank only adds HfO₂ to HfO₂, which should shift nothing, yet its vacuum step lies 0.26 ± 0.05 V from that of the stack with no layer, for an unknown cause. So the zero of these shifts is unsure by about that much, and those from the blank were mostly more negative than the measured ones. This layer's mean shift is negative from the blank and positive from the stack with no layer, so the calculation doesn't show which way it moves a threshold.", "threshold_shift_of_all_cells_V": {"mean": -0.246, "standard_error": 0.077, "cells": 128, "mean_from_the_stack_with_no_layer": 0.019}, "r2SCAN": {"vacuum_step_hafnia_less_silica_eV": -0.705, "slab_gap_eV": 4.178, "highest_filled_state_shares": {"Si": 0.01, "O": 0.93, "Hf": 0.03, "Lu": 0.03, "Be": 0.0}, "lowest_empty_state_shares": {"Si": 0.06, "O": 0.6, "Hf": 0.04, "Lu": 0.3, "Be": 0.0}, "threshold_shift_V": -1.147, "largest_force_left_eV_per_angstrom": 0.05, "dopants": {"Be": {"effective_coordination_number": 3.39, "oxygen_bond_angstrom": 1.626, "share_of_its_oxygens_on_Si": 0.14, "share_of_its_oxygens_on_Hf": 1.0}, "Lu": {"effective_coordination_number": 4.48, "oxygen_bond_angstrom": 2.169, "share_of_its_oxygens_on_Si": 0.77, "share_of_its_oxygens_on_Hf": 0.41}}, "Si_O_Si_bridges": 37, "oxygens_on_one_Si": 22, "O_O_bonds": 0}, "structure_from_the_learned_potentials": {"cell_angstrom": [10.5, 10.5, 29.0], "elements": "Si Si Si O O O O O Si O O O O O O O O O Si O Si O O O Si O O O O O Si O Si O O Si Si O Si Si Si O O O Si O O O Si O O Si O Si Si O O O O O O O O Si O O O Si Si O Si Si Hf O O Hf Hf O Hf O O O O O O Hf O Hf O Hf Hf O O Hf Hf O O O O Hf O O Hf O O O O Hf Hf Hf O Hf O O O O O Hf O O O O O Hf O Hf Hf O Hf O O O Hf O Hf O O O O O Hf O O O Lu O O O O Be O Be Lu Lu O Lu O Lu O O O O Lu", "tags": "1010001100100101101101001010101101011000111101100110110100011001010110001221222122211212222212121222111211211122111121211121212211112222212111211111111111111111111", "positions_angstrom": [[6.251, 9.297, 10.7], [5.356, 6.507, 6.073], [5.642, 1.35, 9.319], [4.18, 5.397, 5.912], [1.628, 4.806, 5.841], [1.114, 8.47, 8.007], [5.146, 2.085, 10.713], [6.684, 0.181, 14.464], [8.049, 5.33, 6.285], [6.78, 2.412, 8.738], [3.274, 2.289, 13.118], [6.089, 2.103, 6.221], [2.906, 4.525, 8.137], [9.966, 2.053, 16.355], [0.042, 10.028, 6.209], [10.281, 1.222, 10.796], [2.242, 8.25, 12.453], [6.75, 5.894, 5.48], [3.262, 5.501, 9.435], [5.548, 10.038, 11.902], [1.043, 8.726, 6.415], [5.447, 8.055, 10.003], [2.514, 9.02, 5.856], [9.442, 9.755, 8.541], [0.654, 1.959, 9.642], [4.476, 9.098, 7.76], [6.392, 10.444, 9.522], [7.927, 3.803, 6.794], [0.985, 0.71, 17.753], [8.487, 1.21, 6.99], [9.504, 4.035, 10.795], [2.208, 1.927, 9.999], [0.017, 8.71, 9.165], [1.361, 6.755, 14.386], [3.513, 2.834, 6.2], [0.476, 0.769, 16.14], [8.965, 5.4, 16.873], [0.571, 7.324, 5.755], [4.574, 1.642, 6.573], [4.758, 7.742, 8.593], [3.005, 1.993, 14.736], [10.103, 8.194, 12.389], [0.849, 0.058, 12.755], [8.361, 2.998, 11.14], [0.358, 5.767, 6.194], [0.162, 3.507, 9.789], [0.88, 9.242, 10.414], [5.62, 6.753, 7.656], [9.351, 6.058, 8.72], [2.252, 5.334, 10.745], [8.655, 5.091, 9.817], [4.083, 9.208, 6.179], [4.588, 4.771, 10.14], [10.018, 1.003, 12.393], [9.804, 0.37, 7.413], [9.797, 7.341, 9.595], [4.896, 7.964, 5.454], [0.142, 5.61, 7.815], [4.504, 1.344, 8.177], [8.762, 10.459, 12.486], [2.929, 3.377, 15.553], [0.369, 1.413, 8.117], [4.37, 0.25, 5.755], [6.532, 9.027, 14.56], [9.456, 5.36, 5.459], [10.058, 4.839, 12.063], [3.315, 7.041, 8.76], [0.988, 9.159, 12.019], [8.557, 8.874, 12.456], [8.207, 6.273, 7.606], [3.06, 4.377, 6.513], [7.349, 2.369, 7.202], [3.285, 7.723, 14.299], [9.909, 5.211, 23.49], [6.412, 8.018, 23.545], [8.1, 10.457, 19.369], [1.162, 9.169, 23.114], [9.911, 10.461, 23.491], [8.159, 3.918, 23.119], [9.954, 6.338, 19.883], [1.161, 7.699, 21.723], [1.159, 5.175, 21.532], [2.909, 5.211, 23.485], [9.315, 7.028, 17.031], [3.054, 6.314, 19.768], [2.911, 1.335, 22.015], [1.17, 8.26, 18.174], [8.163, 9.168, 23.118], [6.408, 2.768, 23.546], [6.41, 1.332, 22.02], [1.16, 3.919, 23.113], [8.158, 2.447, 21.732], [4.981, 4.334, 17.726], [2.911, 6.585, 22.015], [8.362, 7.224, 18.951], [4.669, 10.424, 21.533], [6.388, 1.047, 19.956], [2.912, 8.021, 23.541], [4.666, 5.175, 21.534], [4.661, 3.919, 23.116], [2.804, 1.22, 19.94], [5.008, 7.048, 17.871], [0.99, 9.963, 19.396], [8.161, 7.698, 21.729], [6.465, 3.116, 13.006], [5.086, 8.539, 14.061], [8.16, 5.172, 21.535], [5.066, 5.531, 19.378], [3.671, 4.96, 16.346], [10.31, 2.611, 18.324], [4.663, 7.699, 21.727], [9.908, 1.333, 22.018], [9.943, 1.065, 19.802], [6.602, 6.607, 19.976], [8.697, 4.829, 15.418], [6.557, 8.934, 16.184], [8.16, 10.423, 21.536], [4.424, 0.32, 19.419], [6.41, 5.209, 23.492], [8.507, 3.156, 19.093], [10.399, 9.844, 15.712], [6.309, 3.939, 19.89], [1.159, 10.424, 21.531], [5.9, 0.571, 16.414], [9.914, 8.02, 23.541], [3.203, 8.005, 18.014], [4.664, 9.169, 23.116], [1.158, 2.448, 21.724], [1.17, 5.467, 19.137], [2.987, 9.25, 19.563], [7.087, 8.804, 18.71], [2.306, 5.974, 17.374], [6.412, 6.582, 22.019], [4.661, 2.449, 21.726], [9.91, 6.584, 22.017], [6.411, 10.459, 23.494], [2.912, 10.461, 23.484], [1.72, 1.136, 15.16], [2.909, 2.771, 23.539], [2.77, 8.448, 16.04], [6.586, 2.863, 18.141], [1.328, 3.56, 19.164], [9.911, 2.77, 23.543], [10.258, 4.673, 17.607], [5.384, 1.271, 13.072], [7.541, 0.863, 17.685], [6.705, 2.56, 16.091], [7.719, 5.45, 17.93], [7.67, 8.581, 11.133], [5.915, 8.455, 17.607], [7.795, 8.337, 13.781], [7.82, 3.982, 20.283], [3.196, 3.21, 11.168], [8.175, 3.022, 14.54], [4.958, 1.654, 17.92], [0.541, 7.928, 16.113], [9.775, 2.16, 13.43], [0.935, 6.278, 12.391], [9.572, 9.024, 19.384], [4.098, 6.017, 14.774], [4.739, 9.615, 17.721], [4.349, 1.118, 15.072], [6.511, 3.8, 10.993]]}, "structure_after_r2SCAN": {"cell_angstrom": [10.5, 10.5, 29.0], "elements": "Si Si Si O O O O O Si O O O O O O O O O Si O Si O O O Si O O O O O Si O Si O O Si Si O Si Si Si O O O Si O O O Si O O Si O Si Si O O O O O O O O Si O O O Si Si O Si Si Hf O O Hf Hf O Hf O O O O O O Hf O Hf O Hf Hf O O Hf Hf O O O O Hf O O Hf O O O O Hf Hf Hf O Hf O O O O O Hf O O O O O Hf O Hf Hf O Hf O O O Hf O Hf O O O O O Hf O O O Lu O O O O Be O Be Lu Lu O Lu O Lu O O O O Lu", "tags": "1010001100100101101101001010101101011000111101100110110100011001010110001221222122211212222212121222111211211122111121211121212211112222212111211111111111111111111", "positions_angstrom": [[6.287, 9.296, 10.644], [5.356, 6.507, 6.073], [5.65, 1.347, 9.307], [4.18, 5.397, 5.912], [1.628, 4.806, 5.841], [1.114, 8.47, 8.007], [5.142, 2.087, 10.686], [6.652, 0.12, 14.33], [8.049, 5.33, 6.285], [6.78, 2.412, 8.738], [3.249, 2.276, 13.025], [6.089, 2.103, 6.221], [2.906, 4.525, 8.137], [9.877, 2.034, 16.134], [0.042, 10.028, 6.209], [10.249, 1.154, 10.718], [2.277, 8.232, 12.369], [6.75, 5.894, 5.48], [3.268, 5.505, 9.42], [5.562, 10.026, 11.834], [1.043, 8.726, 6.415], [5.476, 8.042, 9.987], [2.514, 9.02, 5.856], [9.442, 9.755, 8.541], [0.668, 1.922, 9.634], [4.476, 9.098, 7.76], [6.414, 10.444, 9.47], [7.927, 3.803, 6.794], [0.899, 0.709, 17.556], [8.487, 1.21, 6.99], [9.493, 3.989, 10.765], [2.217, 1.845, 9.993], [0.017, 8.71, 9.165], [1.371, 6.679, 14.26], [3.513, 2.834, 6.2], [0.398, 0.747, 15.955], [8.912, 5.413, 16.694], [0.571, 7.324, 5.755], [4.574, 1.642, 6.573], [4.758, 7.742, 8.593], [2.965, 1.947, 14.63], [10.136, 8.206, 12.342], [0.897, 0.063, 12.682], [8.346, 2.94, 11.043], [0.358, 5.767, 6.194], [0.209, 3.478, 9.818], [0.915, 9.239, 10.376], [5.62, 6.753, 7.656], [9.351, 6.058, 8.72], [2.238, 5.329, 10.705], [8.67, 5.059, 9.783], [4.083, 9.208, 6.179], [4.593, 4.793, 10.121], [10.052, 0.985, 12.326], [9.804, 0.37, 7.413], [9.808, 7.332, 9.601], [4.896, 7.964, 5.454], [0.142, 5.61, 7.815], [4.504, 1.344, 8.177], [8.796, 10.457, 12.489], [2.862, 3.326, 15.447], [0.369, 1.413, 8.117], [4.37, 0.25, 5.755], [6.528, 8.966, 14.434], [9.456, 5.36, 5.459], [10.0, 4.824, 12.029], [3.315, 7.041, 8.76], [1.03, 9.155, 11.972], [8.592, 8.876, 12.399], [8.207, 6.273, 7.606], [3.06, 4.377, 6.513], [7.349, 2.369, 7.202], [3.311, 7.645, 14.156], [9.865, 5.202, 23.287], [6.369, 8.009, 23.342], [8.062, 10.45, 19.187], [1.119, 9.16, 22.911], [9.867, 10.452, 23.288], [8.116, 3.909, 22.916], [9.906, 6.332, 19.683], [1.117, 7.69, 21.521], [1.116, 5.165, 21.329], [2.866, 5.202, 23.282], [9.276, 7.033, 16.844], [3.001, 6.319, 19.572], [2.867, 1.326, 21.812], [1.131, 8.265, 17.972], [8.119, 9.159, 22.916], [6.364, 2.759, 23.343], [6.366, 1.323, 21.818], [1.117, 3.91, 22.911], [8.115, 2.438, 21.529], [4.928, 4.316, 17.546], [2.868, 6.576, 21.813], [8.315, 7.228, 18.768], [4.626, 10.415, 21.33], [6.351, 1.06, 19.751], [2.868, 8.012, 23.338], [4.622, 5.166, 21.331], [4.618, 3.91, 22.913], [2.763, 1.227, 19.731], [4.972, 7.037, 17.701], [0.941, 9.958, 19.204], [8.118, 7.689, 21.527], [6.468, 3.094, 12.946], [5.116, 8.426, 13.903], [8.116, 5.162, 21.332], [5.026, 5.518, 19.189], [3.613, 4.925, 16.182], [10.256, 2.612, 18.126], [4.62, 7.69, 21.524], [9.865, 1.324, 21.815], [9.9, 1.071, 19.607], [6.561, 6.597, 19.781], [8.633, 4.839, 15.243], [6.53, 8.877, 16.05], [8.116, 10.413, 21.333], [4.374, 0.317, 19.231], [6.366, 5.2, 23.29], [8.472, 3.169, 18.905], [10.33, 9.82, 15.519], [6.272, 3.948, 19.706], [1.116, 10.415, 21.329], [5.877, 0.519, 16.275], [9.87, 8.011, 23.339], [3.164, 7.987, 17.851], [4.621, 9.16, 22.913], [1.115, 2.439, 21.522], [1.119, 5.452, 18.949], [2.93, 9.257, 19.374], [7.032, 8.805, 18.558], [2.248, 5.956, 17.186], [6.368, 6.573, 21.816], [4.618, 2.44, 21.523], [9.866, 6.574, 21.814], [6.368, 10.45, 23.292], [2.868, 10.452, 23.281], [1.673, 1.093, 15.014], [2.865, 2.762, 23.337], [2.769, 8.41, 15.856], [6.528, 2.848, 17.973], [1.271, 3.545, 18.965], [9.868, 2.761, 23.34], [10.205, 4.668, 17.403], [5.364, 1.264, 12.98], [7.52, 0.846, 17.504], [6.671, 2.537, 15.935], [7.666, 5.459, 17.746], [7.724, 8.612, 11.056], [5.866, 8.43, 17.459], [7.814, 8.285, 13.685], [7.779, 4.025, 20.065], [3.181, 3.197, 11.106], [8.214, 2.97, 14.463], [4.917, 1.631, 17.734], [0.528, 7.904, 15.931], [9.862, 2.199, 13.296], [0.899, 6.26, 12.285], [9.536, 9.023, 19.202], [4.098, 5.919, 14.595], [4.707, 9.593, 17.552], [4.31, 1.074, 14.95], [6.514, 3.819, 10.989]]}, "run_times": ["melt and quench of 2 cells with the learned potential PET-MAD, 64 runs (163 atoms): 2,660 to 5,688 s each on 4 vCPUs (AMD EPYC, Intel Xeon).", "r²SCAN relaxation, 128 runs (163 atoms): 134 to 571 s each on 16 vCPUs (AMD EPYC, Intel Xeon).", "HSE06 single point, 4 runs (163 atoms): 427 to 854 s each on 16 vCPUs (AMD EPYC, Intel Xeon)."]}